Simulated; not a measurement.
{"formula": "KTlF4", "space_group": "P3_1", "property": "relaxed structure and formation energy", "method": {"name": "r²SCAN", "program": "our DFT code", "known_error": "On oxides and halides in our tests, it missed measured formation enthalpies by 0.07 eV per atom and volumes by 1% on average. Its competing phases and elements may have used any of our builds. Put on one zero, their energies agreed within 0.13 meV per atom in nine of ten, but about one magnetic run in fifty ended in another state."}, "notes": ["A learned potential took the relaxation's first steps, and DFT finished it. No distortion of lower symmetry was looked for, except any that an order of spins or orbitals brings, so the crystal may be unstable against one.", "The values with spin–orbit coupling rest on a further run, with no atom moved. All the others leave it out. In our tests on six compounds, our DFT code and VASP differed by 0.01 eV per atom on average in the coupling's effect on the formation energy.", "The hull is built from a list of measured and predicted phases of these elements, in the same method. Most of those were relaxed by a learned potential and then loosely by DFT, which in a few left the potential's cell as it was.", "Without spin–orbit coupling, which lowers free atoms of Tl, Pb, Bi and Po, the cohesive energy is too high.", "A label such as K1 counts that element's sites, in the structure's order.", "The formation energy is relative to bcc K, hcp Tl and F₂ molecules.", "The gap of a halide in r²SCAN is typically 25 to 35% too narrow, by our tests."], "values": {"formation_energy_eV_per_atom": -2.416, "energy_above_hull_meV_per_atom": 0, "cohesive_energy_eV_per_atom": 3.49, "band_gap_eV": 3.15, "gap_is_direct": false, "least_direct_gap_eV": 3.21, "density_g_per_cm3": 5.54, "volume_Å3_per_atom": 15.96, "magnetic_order": "none", "formation_energy_with_spin_orbit_eV_per_atom": -2.393, "band_gap_with_spin_orbit_eV": 3.14, "least_direct_gap_with_spin_orbit_eV": 3.19, "dimensions_of_bonding": 3, "is_polar": true, "nearest_neighbours_Å": {"Tl–F": 2.1, "K–F": 2.55}, "neighbours": {"K1": "8 F at 2.60 to 2.97 Å [1 more F at 3.41 Å]", "K2": "8 F at 2.55 to 2.90 Å", "Tl1 and Tl2": "7 F at 2.10 to 2.36 Å", "F1 and F3": "2 Tl at 2.20 to 2.36 Å (135 to 141° apart) and 2 K at 2.81 to 2.90 Å", "F2 and F8": "1 Tl at 2.10 to 2.11 Å and 3 K at 2.55 to 2.66 Å", "F4 and F6": "2 Tl at 2.18 to 2.31 Å (135 to 159° apart) and 1 K at 2.76 to 2.97 Å", "F5 and F7": "2 Tl at 2.23 to 2.30 Å (110 to 112° apart) and 2 K at 2.59 to 2.88 Å"}, "shortest_distances_of_other_pairs_Å": {"Tl–Tl": 3.73, "K–K": 3.92, "K–Tl": 3.95}, "lowest_mixture_of_other_formulas": [{"formula": "KTl2F7", "space_group": "C2/m", "share_of_atoms": 0.556, "formation_energy_eV_per_atom": -2.268, "structure_is_by_analogy": true}, {"formula": "K2TlF5", "space_group": "Pnma", "share_of_atoms": 0.444, "formation_energy_eV_per_atom": -2.596, "structure_is_from": "Alexandria"}], "energy_above_that_mixture_meV_per_atom": -2}, "measured": ["Measured: density 5.65 g/cm³ (measured density)."], "structure": {"cell": {"a": 8.067, "c": 10.193}, "sites": [["K", "3a", 0.0103, 0.1774, 0], ["K", "3a", 0.4999, 0.1488, 0.9761], ["Tl", "3a", 0.1533, 0.494, 0.6491], ["Tl", "3a", 0.3414, 0.3097, 0.319], ["F", "3a", 0.005, 0.6138, 0.7615], ["F", "3a", 0.0547, 0.1909, 0.2593], ["F", "3a", 0.077, 0.7316, 0.1989], ["F", "3a", 0.1296, 0.639, 0.4607], ["F", "3a", 0.2176, 0.0122, 0.4141], ["F", "3a", 0.2111, 0.6016, 0.9804], ["F", "3a", 0.4635, 0.1418, 0.2284], ["F", "3a", 0.5351, 0.1602, 0.7224]], "relaxed_in": "r²SCAN", "before_relaxation": {"source": "a calculated one from the Materials Project", "space_group": "P3_1", "cell": {"a": 8.072, "c": 10.178}, "sites": [["K", "3a", 0.0148, 0.1802, 0], ["K", "3a", 0.5019, 0.1496, 0.9773], ["Tl", "3a", 0.1532, 0.4919, 0.6508], ["Tl", "3a", 0.34, 0.3093, 0.3201], ["F", "3a", 0.0047, 0.6117, 0.7632], ["F", "3a", 0.0531, 0.1918, 0.2595], ["F", "3a", 0.0737, 0.7296, 0.2017], ["F", "3a", 0.1283, 0.6426, 0.4657], ["F", "3a", 0.214, 0.0122, 0.4143], ["F", "3a", 0.2157, 0.6092, 0.9835], ["F", "3a", 0.4627, 0.1415, 0.229], ["F", "3a", 0.5328, 0.1576, 0.7223]]}}, "notes_on_the_results": {"notes": ["Through its 7 F, Tl1 shares an edge with 1 Tl, and corners with 5 Tl. Through its 7 F, Tl2 shares an edge with 1 Tl, and corners with 3 Tl. That count leaves out K.", "Another structure of this formula, one built by analogy with a form of RbTlF₄, in space group Pbcm, lies 22 meV per atom above the crystal.", "The relaxed crystal is itself among the listed phases, one from the Materials Project, and the Materials Project or the COD lists a sample in its space group.", "No moments survive from a start with parallel spins.", "The band gap is indirect, from M to Γ. The least direct gap lies at Γ."]}, "run_times": {"relaxation_and_ground_state": ["The learned potential PET-MAD, first guess at the structure, which DFT may not use (36 atoms): 11 s on 4 vCPUs (Intel Xeon).", "Our DFT code, r²SCAN single point, 2 runs (36 atoms): 12 s (18 k-points, spin-polarised) and 21 s (81 k-points) on 16 vCPUs (AMD EPYC).", "Our DFT code, r²SCAN single point (36 atoms, 12 k-points): 18 s on 4 vCPUs (AMD EPYC).", "Our DFT code, r²SCAN relaxation (36 atoms, 18 k-points, 4 steps): 13 s on 16 vCPUs (AMD EPYC).", "Our DFT code, r²SCAN single point with band energies, 2 runs (36 atoms, 18 k-points, bands at 35 k-points): 21 to 24 s each on 16 vCPUs (AMD EPYC).", "Our DFT code, r²SCAN+SOC single point with band energies (36 atoms, 12 k-points, bands at 8 k-points): 36 s on 16 vCPUs (AMD EPYC).", "Together these used 36 vCPU-minutes."]}}